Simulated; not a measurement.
{"formula": "Mg6CdZnO8", "space_group": "P4/mmm", "property": "self-trapping of a carrier as a small polaron", "of": {"carrier": "electron"}, "method": {"name": "r²SCAN supercell at one k-point, searched from several distortions in PBEsol, with the carrier's self-interaction avoided by taking its energy from an orbital of the distorted, neutral cell and its forces from a run with a twentieth of it", "program": "VASP 6.6.1, with our DFT code for the permittivities", "known_error": "In 34 cases in oxides and halides, of which only three were free holes, it agreed with measurement on whether a carrier traps itself."}, "notes": ["A starting distortion around a single atom was calculated for Cd and Mg, and for no other element.", "Only a few of the crystal's bonds and sites were distorted, so a trap elsewhere isn't ruled out.", "The remaining notes are on the crystal's structure and ground state.", "The gap of an oxide of Zn, Cd, In or tetravalent Sn in r²SCAN is often half the real one."], "caution": "Some of these results are doubtful; see the notes after them.", "structure": {"cell": {"a": 4.32, "c": 8.57}, "sites": [["Mg", "1a", 0, 0, 0], ["Mg", "1b", 0, 0, 0.5], ["Mg", "4i", 0, 0.5, 0.2565], ["Cd", "1c", 0.5, 0.5, 0], ["Zn", "1d", 0.5, 0.5, 0.5], ["O", "2e", 0, 0.5, 0.5], ["O", "2f", 0, 0.5, 0], ["O", "2g", 0, 0, 0.25], ["O", "2h", 0.5, 0.5, 0.2651]], "relaxed_in": "r²SCAN", "starting_structure": "a calculated one from the Materials Project"}, "values": {"trapping_energy_eV": 0.0}, "ground_state": {"method": "r²SCAN", "program": "our DFT code", "energy_above_hull_meV_per_atom": 79, "magnetic_order": "none"}, "notes_on_the_results": {"notes": ["The supercell has 80 atoms, and its images lie 9.6 Å apart. In that cell, at one mean-value k-point, away from Γ, VASP relaxed four starting distortions with PBEsol, in which none bound the electron, and then the likeliest of them with r²SCAN. In r²SCAN, at that k-point, the undistorted cell's lowest empty orbital is 50% on O, 22% on Cd, 14% on Zn and 14% on Mg, counting only what lies within spheres about the atoms, which would miss much of it if it is s-like.", "No self-trapped electron was found. From the likeliest starting structure it spread too far to count as localised in both functionals, even when the forces that it exerts on the atoms were artificially increased. So the trapping energy is given as 0. A large polaron, wider than the cell, isn't ruled out.", "Another form of this crystal is 1 meV per atom lower, so this one may be unstable to a distortion that this supercell can't hold."]}, "run_times": {"this_property": ["Our DFT code, r²SCAN single point (16 atoms, 64 k-points): 8 s on 4 vCPUs (Intel Xeon).", "Our DFT code, r²SCAN DFPT Γ-point phonons, permittivity and Born charges with their ground state (16 atoms, 64 k-points, further k-points of its own for the field's response): 37 s on 16 vCPUs (AMD EPYC)."]}}